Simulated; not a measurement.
{"formula": "Ac3SbS6", "space_group": "Cmc2_1", "property": "electric field gradients and quadrupole couplings", "method": {"name": "r²SCAN+rVV10", "program": "dft", "known_error": "In our tests on 74 crystals, 83 quadrupole couplings of various elements lay typically 10% from the measured ones, and within 25% four times in five, though small ones can be far off."}, "notes": ["The gradients are for atoms at rest. Vzz is the tensor's principal value of largest size. A coupling is the size of eQVzz/h, for the isotope's tabulated quadrupole moment Q (Stone, IAEA, INDC(NDS)-0833, 2021). A site's number counts its element's sites in the structure's order.", "Spin–orbit coupling is left out, which can move the gradients at and beside Sb. In our tests it moved some heavy elements' by next to nothing, and Bi's in Bi₂Se₃ by over half.", "We haven't compared a gradient at Ac1 and Ac2 with measurement, so the known error doesn't cover it.", "The remaining notes are on the crystal's structure and ground state.", "The gap in r²SCAN+rVV10 is typically 20 to 30% too narrow, by our tests."], "values": {"sites": {"Ac1": {"Vzz_1e21_V_per_m2": -15.7, "asymmetry": 0.17}, "Ac2": {"Vzz_1e21_V_per_m2": -20.9, "asymmetry": 0.77}, "Sb": {"Vzz_1e21_V_per_m2": -12.0, "asymmetry": 0.52, "Vzz_axis": "at 47° to its shortest bond (to S)", "isotope": "121Sb", "quadrupole_coupling_size_MHz": 157, "highest_NQR_line_MHz": 45.0}, "S1": {"Vzz_1e21_V_per_m2": 5.6, "asymmetry": 0.27, "isotope": "33S", "quadrupole_coupling_size_MHz": 9.4, "highest_NQR_line_MHz": 4.75}, "S2": {"Vzz_1e21_V_per_m2": 6.6, "asymmetry": 0.2, "isotope": "33S", "quadrupole_coupling_size_MHz": 11.1, "highest_NQR_line_MHz": 5.57}, "S3": {"Vzz_1e21_V_per_m2": 12.5, "asymmetry": 0.2, "isotope": "33S", "quadrupole_coupling_size_MHz": 21.0, "highest_NQR_line_MHz": 10.6}, "S4": {"Vzz_1e21_V_per_m2": -0.97, "asymmetry": 0.15, "isotope": "33S", "quadrupole_coupling_size_MHz": 1.64, "highest_NQR_line_MHz": 0.821}}}, "structure": {"cell": {"a": 11.414, "b": 14.275, "c": 7.249}, "sites": [["Ac", "4a", 0, 0.1011, 0], ["Ac", "8b", 0.1866, 0.3963, 0.0735], ["Sb", "4a", 0, 0.3281, 0.6031], ["S", "4a", 0, 0.2704, 0.2338], ["S", "4a", 0, 0.4831, 0.8258], ["S", "8b", 0.1576, 0.2443, 0.7705], ["S", "8b", 0.1632, 0.0213, 0.2853]], "relaxed_in": "r²SCAN+rVV10", "starting_structure": "a calculated one from the Alexandria database"}, "ground_state": {"method": "r²SCAN+rVV10", "program": "dft", "energy_above_hull_meV_per_atom": 40, "magnetic_order": "none"}, "notes_on_the_results": {"notes": ["By Löwdin's projections, Sb's p orbital along the axis of Vzz holds 0.83 electrons, and the two across it 0.74 each on average. These counts move charge from anions to cations, so they compare only between sites with like neighbours, and to about 0.03 electron. In our tests an imbalance of under 0.2 electron followed the gradient poorly."]}, "run_times": {"this_property": ["r²SCAN+rVV10 single point with electric field gradients (20 atoms, 64 k-points): 33 s on 16 vCPUs (Intel Xeon).", "r²SCAN+rVV10 single point (20 atoms, 64 k-points): 48 s on 16 vCPUs (Intel Xeon).", "Together these used 22 vCPU-minutes."]}}